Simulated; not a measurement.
{"formula": "SrMg3SiN4", "space_group": "I4_1/a", "property": "relaxed structure and ground state", "method": {"name": "rVV10", "program": "VASP 6.6.1", "in_general": "The crystal is relaxed with density functional theory in VASP, a plane-wave PAW code, using rVV10, a nonlocal van der Waals functional, with spin. DFT starts from a learned potential's guess (PET-MAD or PET-OMat) where that lies near the starting structure, and from the starting structure too where the guess goes far. A few collinear magnetic orders are tried wherever a moment survives, and the relaxation keeps the starting symmetry unless such an order lowers it. All this is at 0 K, for perfectly ordered crystals, without zero-point energy, spin–orbit coupling or a Hubbard U. VASP gives the energies, forces and stresses, and our own optimiser moves the atoms and the cell, with the stress corrected for the finite cutoff."}, "structure": {"origin_choice": 2, "cell": {"a": 11.646, "c": 13.629}, "sites": [["Sr", "16f", 0.2398, 0.0104, 0.324], ["Mg", "16f", 0.0052, 0.3912, 0.8204], ["Mg", "16f", 0.022, 0.4095, 0.5599], ["Mg", "16f", 0.0261, 0.404, 0.0621], ["Si", "16f", 0.0349, 0.4266, 0.3067], ["N", "16f", 0.0457, 0.095, 0.4173], ["N", "16f", 0.054, 0.0772, 0.1999], ["N", "16f", 0.0796, 0.0747, 0.6856], ["N", "16f", 0.093, 0.087, 0.9481]], "relaxed_in": "rVV10", "starting_structure": "a measured one from the Crystallography Open Database", "before_relaxation": {"space_group": "I4_1/a", "origin_choice": 2, "cell": {"a": 11.495, "c": 13.512}, "sites": [["Sr", "16f", 0.2409, 0.0068, 0.3196], ["Mg", "16f", 0.0063, 0.3931, 0.8193], ["Mg", "16f", 0.0213, 0.4104, 0.5607], ["Mg", "16f", 0.0249, 0.4056, 0.0623], ["Si", "16f", 0.0331, 0.4247, 0.3075], ["N", "16f", 0.0473, 0.0947, 0.4196], ["N", "16f", 0.0554, 0.0783, 0.1985], ["N", "16f", 0.0786, 0.0765, 0.6862], ["N", "16f", 0.0904, 0.0852, 0.9469]]}}, "values": {"volume_Å3_per_atom": 12.84, "density_g_per_cm3": 3.52, "formation_energy_eV_per_atom": -1.082, "band_gap_eV": 2.4, "least_direct_gap_eV": 2.71, "magnetic_order": "none"}, "measured": ["Measured at an unlisted temperature: a = 11.495 Å and c = 13.512 Å (Schmiechen et al., Chemistry of Materials, 2014; COD 4001936). The relaxed volume is 3.5% larger. In the measured cell, the relaxed fractional coordinates put every atom within 0.08 Å of its measured place."], "notes_on_the_results": {"notes": ["Relaxed SrMg₃SiN₄: space group I4_1/a, 72 atoms in the primitive cell, 12.84 Å³ per atom, 3.52 g/cm³", "Neighbours: Sr has 8 N (7 at 2.67 to 2.99 and 1 at 3.43 Å), 8 Mg at 3.21 to 3.52 Å, 3 Si (1 at 3.24, 1 at 3.26 and 1 at 3.29 Å) and 2 Sr at 3.42 Å [3 more N at 3.75 to 3.85 Å]. Mg1 has 5 N (4 at 2.08 to 2.26 and 1 at 2.87 Å) and 1 Si at 2.78 Å. Mg2 has 4 N at 2.01 to 2.20 Å [MgN₄, with angles of 82 to 123°]. Mg3 has 4 N at 2.07 to 2.27 Å [MgN₄, with angles of 96 to 121°]. Si has 4 N (1 at 1.78, 2 at 1.79 and 1 at 1.80 Å) [SiN₄ tetrahedron, angles 104 to 116°]. N1 has 1 Si at 1.79 Å, 4 Mg (3 at 2.08 to 2.20 and 1 at 2.87 Å) and 2 Sr at 2.77 and 3.43 Å. N2, N3 and N4 have 1 Si at 1.78 to 1.80 Å, 3 Mg at 2.01 to 2.27 Å and 2 Sr at 2.67 to 2.99 Å. The shortest Mg–Mg distance is 2.72 Å and Mg–Si 2.72 Å.", "Formation energy: −1.082 eV per atom, from fcc Sr (space group Fm-3m), hcp Mg (space group P6_3/mmc), Si (space group Fd-3m) and N₂ molecules.", "Magnetism: no moments survive from a start with parallel spins.", "Band gap (rVV10): 2.40 eV, indirect, from a point near k = (0, 0, 0.83) to Γ. The least direct gap is 2.71 eV, at Γ. Here k is in the reciprocal axes of the conventional cell."]}, "run_times": {"this_calculation": ["The learned potential PET-MAD, first guess at the structure, which DFT may not use (72 atoms): 14 s on 4 vCPUs (AMD EPYC).", "VASP, rVV10 single point, 2 runs (72 atoms): 8.7 min (2×2×2 k-mesh, spin-polarised, light settings) and 12 min (3×3×3 k-mesh) on 32 vCPUs.", "The learned potential PET-OMat, finite-difference Hessian to precondition DFT's relaxation (72 atoms): 27 s on 4 vCPUs (AMD EPYC).", "VASP, rVV10 relaxation (72 atoms, 2×2×2 k-mesh, 4 steps): 49 min on 32 vCPUs (AMD EPYC).", "VASP, rVV10 single point with band energies (72 atoms, 16 k-points, bands at 36 k-points): 63 min on 32 vCPUs (AMD EPYC).", "Together these used 71 vCPU-hours."]}}